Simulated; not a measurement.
{"formula": "Sn2TaS2", "space_group": "P6_3/mmc", "property": "electric field gradients and quadrupole couplings", "method": {"name": "r²SCAN+rVV10", "program": "dft", "known_error": "In our tests on 74 crystals, 83 quadrupole couplings of various elements lay typically 10% from the measured ones, and within 25% four times in five, though small ones can be far off."}, "notes": ["The gradients are for atoms at rest. Vzz is the tensor's principal value of largest size. A coupling is the size of eQVzz/h, for the isotope's tabulated quadrupole moment Q (Stone, IAEA, INDC(NDS)-0833, 2021).", "Spin–orbit coupling is left out, which can move the gradients at and beside Sn and Ta. In our tests it moved some heavy elements' by next to nothing, and Bi's in Bi₂Se₃ by over half."], "caution": "Some of these results are doubtful; see the notes after them.", "structure": {"cell": {"a": 3.305, "c": 23.801}, "sites": [["Sn", "4f", "1/3", "2/3", 0.0565], ["Ta", "2c", "1/3", "2/3", 0.25], ["S", "4f", "1/3", "2/3", 0.6845]], "relaxed_in": "r²SCAN+rVV10", "starting_structure": "a calculated one from the Alexandria database"}, "values": {"sites": {"Sn": {"Vzz_1e21_V_per_m2": null}, "Ta": {"Vzz_1e21_V_per_m2": -11.7, "asymmetry": 0.0, "isotope": "181Ta", "quadrupole_coupling_size_MHz": 898, "highest_NQR_line_MHz": 192}, "S": {"Vzz_1e21_V_per_m2": -1.71, "asymmetry": 0.0, "Vzz_axis": "along c", "isotope": "33S", "quadrupole_coupling_size_MHz": 2.87, "highest_NQR_line_MHz": 1.44}}}, "ground_state": {"method": "r²SCAN+rVV10", "program": "dft", "energy_above_hull_meV_per_atom": 114, "magnetic_order": "none"}, "notes_on_the_results": {"notes": ["In 10²¹ V/m², Vzz comes out as +0.07 (asymmetry 0.00) at Sn. That isn't given as a value, since it changes much with the k-points.", "By Löwdin's projections, S's p orbital along the axis of Vzz holds 1.55 electrons, and the two across it 1.48 each on average. These counts move charge from anions to cations, so they compare only between sites with like neighbours, and to about 0.03 electron. In our tests an imbalance of under 0.2 electron followed the gradient poorly.", "At Ta, a coarser mesh of k-points may change the gradient by up to a quarter, or by 0.04 × 10²¹ V/m² where it is small.", "The remaining notes are on the crystal's structure and ground state.", "Spin–orbit coupling takes the ground state's density of states at the Fermi level from 0.36 to 0.44 per eV per atom."]}, "run_times": {"this_property": ["r²SCAN+rVV10 single point with electric field gradients, 2 runs (10 atoms): 8 s (1,083 k-points) and 18 s (2,500 k-points) on 16 vCPUs (AMD EPYC).", "r²SCAN+rVV10 single point (10 atoms, 675 k-points): 19 s on 4 vCPUs (Intel Xeon).", "Together these used 8.2 vCPU-minutes."]}}